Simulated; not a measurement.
{"reaction": "BCl3(C2H4) → BCl3 + C2H4", "what": "Loss of C2H4 from trichloro(ethylene)boron as a neutral molecule, in the gas", "ligands": {"C2H4": "ethylene"}, "about": "Each species is calculated as one uncharged molecule in vacuum, in its lowest form found, whatever its form in a real solid, liquid or vapour. Molecules are chosen to fill series, and some have never been made.", "series": ["Loss of C2H4 from MCl3(C2H4) as a neutral molecule, in the gas", "Loss of L from BCl3L as a neutral molecule, in the gas", "Loss of C2H4 from B(C2H4)Z3 as a neutral molecule, in the gas"], "method": {"program": "The DFT code, in Gaussian basis sets, with all electrons and scalar relativity (X2C).", "structures": "Shapes, conformers and spins were searched with the learned potential OrbMol-v2. The lowest few of each spin were then relaxed in PBE0-D3(BJ), which also gave the harmonic vibrations. That used x2c-TZVPPall on C and H, and the energies' basis on other atoms.", "energies": "Single points on those structures, each with a search for lower electronic states, in x2c-TZVPPall (quadruple zeta from K on) with added diffuse functions, and with no counterpoise correction. Open shells are unrestricted, and so is a singlet where that lowers it. Each species has the spin that is lowest in ωB97M-V, which is the main method. ωB97M(2) is a double hybrid.", "CCSD(T)": "On restricted Hartree–Fock orbitals, in x2c-TZVPPall, plus MP2's change on going to x2c-QZVPPall with added diffuse functions. Hf to Hg instead have cc-pwCVTZ-PP and cc-pwCVQZ-PP, with core potentials. The valence is correlated, with any shells just under it, and the rest is frozen. It isn't extrapolated to a complete basis.", "thermal_terms": "An ideal gas at 1 bar, of rigid rotors with PBE0-D3(BJ)'s unscaled harmonic vibrations. The entropy of modes under about 100 cm⁻¹ is damped by Grimme's formula. Only one conformer counts, so entropies and free energies of floppy molecules are rough. All the methods share these terms, and the spin–orbit shift.", "charges_and_bond_orders": "Intrinsic charges and spin populations come from the DFT code's own form of intrinsic atomic orbitals, and bond orders are Wiberg–Mayer indices in similar orbitals.", "spin_orbit_coupling": "Only degenerate radicals' first-order lowering is counted, from their PBE0 orbitals, or for a free atom from the DFT code's built-in PBE atom."}, "check_against_measurements": "On 25 measured binding enthalpies of neutral ligands (mostly CO on transition metals, and amines and ethers on group 13), ωB97M-V is off by a mean of 13 kJ/mol (12%), and misses the marks that were set beforehand. Its changes between like molecules are 52% off, and 23 of the 27 clear ones have the right sign. The other methods' mean errors are PBE0-D3(BJ) 14% (a miss), r²SCAN-D4 17% (a miss), ωB97M(2) 27% (a miss), CCSD(T) 9.9% on 18. CCSD(T)'s leaves out 2 cases with a free Cu atom or opposed spins, withheld by a rule made after this check showed that such values can be far off.", "check_of_the_search": "Of 139 random reactions that were searched again, with 2.5 times the effort and other random starts, 0 of 263 species and 2 of 32 saddles came out over 4 kJ/mol lower. The largest fall in a barrier was 41 kJ/mol (13%). The reaction enthalpies moved by a mean of 0.1 kJ/mol (0.04%). That leaves out 1 whose repeat hadn't ended.", "products_less_reactants": {"enthalpy_at_298_K_kJ_per_mol": {"ωB97M-V": 7.1, "PBE0-D3(BJ)": 7.1, "r²SCAN-D4": 6.6, "ωB97M(2)": 6.0, "CCSD(T)": 6.2}, "agreement": "The 5 values agree on its sign. They span 1 kJ/mol, or 16% of ωB97M-V's.", "its_parts_kJ_per_mol": {"ωB97M-V electronic energy": 12.1, "spin–orbit shift": 0.0, "PBE0-D3(BJ) zero-point energy": -2.2, "heating to 298 K": -2.8}, "PBE0-D3(BJ)_entropy_at_298_K_J_per_mol_K": 102, "ωB97M-V_Gibbs_energy_at_1_bar_kJ_per_mol": {"298 K": -23, "500 K": -48, "700 K": -73}, "D3(BJ)_dispersion's_part_of_PBE0's_value_kJ_per_mol": 9.3}, "the_broken_bond_in_PBE0-D3(BJ)": {"ligand": "C2H4", "binds": "not bonded to the centre", "distances_Å": {"B–C": [3.428, 3.429]}, "sum_of_those_bonds'_orders": 0.0, "ligand's_intrinsic_charge_e": 0.01, "ligand's_Bader_charge_e": 0.01, "electronic_energy_to_part_the_unrelaxed_fragments_kJ_per_mol": 13, "their_relaxation_afterwards_kJ_per_mol": {"the rest": 0, "the ligand": 0}}, "ceilings_on_the_rate": {"method": "A rough ceiling, as no path was searched: the equilibrium constant, times the rate at which the two products would rejoin if every collision of hard spheres 5 Å across did so, and at most kT/h. A barrier to rejoining, a change of spin or the need to line up makes the real rate lower, perhaps by powers of ten. It's the forward rate alone, in the high-pressure limit, so a small molecule at a reactor's pressure can be far slower, and a surface far faster. The rates aren't checked against measurements, and an error of 10 kJ/mol changes one 8-fold at 300 °C. The methods share their entropies, whose error can be tenfold too, and isn't in the spread.", "200 °C": "In every method it's at the cap that kT/h sets, 10^13.0 per s, so the energies don't limit it.", "300 °C": "In every method it's at the cap that kT/h sets, 10^13.1 per s, so the energies don't limit it.", "400 °C": "In every method it's at the cap that kT/h sets, 10^13.1 per s, so the energies don't limit it."}, "species": [{"species": "BCl3(C2H4)", "name": "trichloro(ethylene)boron", "formula": "C2H4BCl3", "spin": "singlet", "starts_relaxed": {"by the learned potential": 48, "by DFT, until clearly higher": 1}, "in_PBE0-D3(BJ)": {"bonds_to_the_centre": [{"ligand": "Cl", "count": 3, "distances_Å": {"B–Cl": 1.738}, "bond_order": 1.21, "relaxed_force_constant_N_per_m": 359, "ligand's_intrinsic_charge_e": -0.05}, {"ligand": "C2H4", "count": 1, "binds": "not bonded to the centre", "distances_Å": {"B–C": [3.428, 3.429]}, "sum_of_those_bonds'_orders": 0.0, "ligand's_intrinsic_charge_e": 0.01}], "angles_degrees": {"Cl–B–Cl": [120]}, "centre's_charge_e": {"intrinsic": 0.15, "Bader": 2.08}, "dipole_moment_D": 0.33, "highest_filled_level_eV": -8.05, "orbital_gap_eV": 6.41, "zero_point_energy_kJ_per_mol": 156.6, "entropy_at_298_K_J_per_mol_K": 407, "strongest_harmonic_infrared_bands_[cm⁻¹,km/mol]": [[432, 20], [970, 598], [986, 135], [1467, 11], [3252, 10]], "atoms_Å": "B 0.000 0.000 0.000; Cl 0.304 0.297 -1.685; Cl 1.318 0.006 1.135; Cl -1.628 -0.229 0.563; C 0.920 -3.191 -0.856; C 0.070 -3.425 0.132; H 0.637 -3.327 -1.893; H 1.931 -2.850 -0.667; H -0.942 -3.762 -0.057; H 0.352 -3.284 1.169"}}, {"species": "BCl3", "name": "boron trichloride", "formula": "BCl3", "spin": "singlet", "starts_relaxed": {"by the learned potential": 16, "by DFT, until clearly higher": 3}, "in_PBE0-D3(BJ)": {"bonds_to_the_centre": [{"ligand": "Cl", "count": 3, "distances_Å": {"B–Cl": 1.737}, "bond_order": 1.21, "relaxed_force_constant_N_per_m": 364, "ligand's_intrinsic_charge_e": -0.05}], "angles_degrees": {"Cl–B–Cl": [120]}, "centre's_charge_e": {"intrinsic": 0.14, "Bader": 2.07}, "dipole_moment_D": 0.0, "highest_filled_level_eV": -9.11, "orbital_gap_eV": 7.33, "zero_point_energy_kJ_per_mol": 20.2, "entropy_at_298_K_J_per_mol_K": 290, "strongest_harmonic_infrared_bands_[cm⁻¹,km/mol]": [[252, 1], [456, 4], [973, 698]], "atoms_Å": "B 0.000 0.000 0.000; Cl 0.455 -1.062 -1.298; Cl -0.005 1.720 -0.246; Cl -0.449 -0.658 1.544"}}, {"species": "C2H4", "name": "ethylene", "formula": "C2H4", "smiles": "C=C", "spin": "singlet"}], "notes_on_the_results": {"remarks": ["In the lowest form found, C2H4 is only loosely held, over 1.3 times the sum of the covalent radii from the centre."]}, "run_times": ["search over shapes, conformers and spins, with the learned potential OrbMol-v2, 3 runs (4 to 10 atoms): 14 to 59 s each on 4 vCPUs (AMD EPYC).", "PBE0-D3(BJ) relaxations and vibrations, in the DFT code, 3 runs (4 to 10 atoms): 10 to 164 s each on 4 vCPUs (AMD EPYC).", "single points in four functionals, with PBE0's charges and bond orders, in the DFT code, 3 runs (4 to 10 atoms): 14 to 109 s each on 4 vCPUs (AMD EPYC).", "CCSD(T) in a triple-zeta basis, and MP2 in a quadruple-zeta one, in the DFT code (10 atoms): 62 s on 16 vCPUs (AMD EPYC).", "CCSD(T) in a triple-zeta basis, and MP2 in a quadruple-zeta one, in the DFT code (4 atoms): 7 s on 8 vCPUs (AMD EPYC).", "CCSD(T) in a triple-zeta basis, and MP2 in a quadruple-zeta one, in the DFT code (6 atoms): 5 s on 4 vCPUs (AMD EPYC).", "PBE0-D3(BJ) single points of the two unrelaxed fragments, in the DFT code (4 atoms): 8 s on 4 vCPUs (AMD EPYC)."]}